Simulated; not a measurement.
{"formula": "CaY2Pd3Al3", "space_group": "Amm2", "property": "Bader charges", "method": {"name": "r²SCAN, with Bader's analysis of the density", "program": "our DFT code", "known_error": "In our tests on over 100 crystals, our DFT code's and VASP's mean charges of an element differed by 0.01 e in the median, and by about 0.3 e at most, in perchlorates, where our DFT code's match a calculation with all the electrons."}, "notes": ["Sites are numbered by element in the order of the structure's list, and are given only where an element's atoms differ by 0.05 e or more.", "A Bader charge is not an oxidation state: in a salt it's usually smaller, and in an alloy it also counts how the atoms share the space.", "Our own script averages the atoms' charges, and gives any maximum of the density on a bond between two like atoms of a non-metal or metalloid to those atoms.", "Electrons between the atoms, as in an electride, count as an atom's unless the density has a maximum there."], "structure": {"cell": {"a": 4.03, "b": 12.396, "c": 7.197}, "sites": [["Ca", "2a", 0, 0, 0], ["Y", "4d", 0, 0.2085, 0.3766], ["Pd", "2a", 0, 0, 0.588], ["Pd", "4e", 0.5, 0.1687, 0.0884], ["Al", "2b", 0.5, 0, 0.3507], ["Al", "4e", 0.5, 0.1192, 0.7]], "relaxed_in": "r²SCAN", "starting_structure": "a calculated one, made by putting other elements into a structure from the Materials Project or the Crystallography Open Database and relaxing it with the learned potential PET-OMat"}, "values": {"mean_charges_e": {"Ca": 1.34, "Y": 1.66, "Pd": -2.24, "Al": 0.69}, "charges_of_unlike_sites_e": {"Pd1": -2.89, "Pd2": -1.92, "Al1": 0.65, "Al2": 0.71}, "mean_basin_volumes_Å3": {"Ca": 13.2, "Y": 15.7, "Pd": 29.8, "Al": 15.2}}, "ground_state": {"method": "r²SCAN", "program": "our DFT code", "energy_above_hull_meV_per_atom": 37, "magnetic_order": "none"}, "run_times": {"this_property": ["Our DFT code, r²SCAN single point with Bader charges (9 atoms, 480 k-points): 41 s on 4 vCPUs (AMD EPYC)."]}}